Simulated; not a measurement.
{"formula": "TlSb4F13", "space_group": "I-4", "property": "electric field gradients and quadrupole couplings", "method": {"name": "r²SCAN", "program": "dft", "known_error": "In our tests on 74 crystals, 83 quadrupole couplings of various elements lay typically 10% from the measured ones, and within 25% four times in five, though small ones can be far off."}, "notes": ["The gradients are for atoms at rest. Vzz is the tensor's principal value of largest size. A coupling is the size of eQVzz/h, for the isotope's tabulated quadrupole moment Q (Stone, IAEA, INDC(NDS)-0833, 2021). A site's number counts its element's sites in the structure's order.", "Spin–orbit coupling is left out, which can move the gradients at and beside Tl and Sb. In our tests it moved some heavy elements' by next to nothing, and Bi's in Bi₂Se₃ by over half.", "We haven't compared a gradient at Tl with measurement, so the known error doesn't cover it.", "The remaining notes are on the crystal's structure and ground state.", "Without spin–orbit coupling, the gap in r²SCAN of a halide of Tl or Pb is typically about 10% too narrow."], "values": {"sites": {"Tl": {"Vzz_1e21_V_per_m2": -9.39, "asymmetry": 0.0}, "Sb": {"Vzz_1e21_V_per_m2": -37.0, "asymmetry": 0.12, "Vzz_axis": "at right angles to c", "isotope": "121Sb", "quadrupole_coupling_size_MHz": 486, "highest_NQR_line_MHz": 145}, "F1": {"Vzz_1e21_V_per_m2": 1.83, "asymmetry": 0.0}, "F2": {"Vzz_1e21_V_per_m2": 10.8, "asymmetry": 0.26}, "F3": {"Vzz_1e21_V_per_m2": 11.4, "asymmetry": 0.06}, "F4": {"Vzz_1e21_V_per_m2": 11.7, "asymmetry": 0.09}}}, "structure": {"cell": {"a": 9.559, "c": 6.564}, "sites": [["Tl", "2a", 0, 0, 0], ["Sb", "8g", 0.0218, 0.3003, 0.4958], ["F", "2c", 0, 0.5, 0.25], ["F", "8g", 0.0736, 0.8489, 0.6542], ["F", "8g", 0.0813, 0.3676, 0.904], ["F", "8g", 0.0993, 0.7653, 0.2774]], "relaxed_in": "r²SCAN", "starting_structure": "a measured one from the Crystallography Open Database"}, "ground_state": {"method": "r²SCAN", "program": "dft", "energy_above_hull_meV_per_atom": 0, "magnetic_order": "none"}, "notes_on_the_results": {"notes": ["Among the atoms of Sb, Vzz lies along 4 different directions.", "By Löwdin's projections, Sb's p orbital along the axis of Vzz holds 0.65 electrons, and the two across it 0.41 each on average. These counts move charge from anions to cations, so they compare only between sites with like neighbours, and to about 0.03 electron. In our tests such counts followed large changes of a gradient, but not always those of about 10%."]}, "run_times": {"this_property": ["r²SCAN single point with electric field gradients (18 atoms, 160 k-points): 25 s on 4 vCPUs (AMD EPYC).", "r²SCAN single point (18 atoms, 160 k-points): 39 s on 4 vCPUs (AMD EPYC).", "Together these used 4.3 vCPU-minutes."]}}